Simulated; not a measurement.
{"formula": "Ni3Pt4Ga2", "space_group": "C2/m", "property": "relaxed structure and formation energy", "method": {"name": "r²SCAN", "program": "our DFT code", "known_error": "On magnetic metals in our tests, it missed measured formation enthalpies by 0.08 eV per atom and volumes by 2% on average. Its competing phases and elements may have used any of our builds. Put on one zero, their energies agreed within 0.13 meV per atom in nine of ten, but about one magnetic run in fifty ended in another state."}, "notes": ["A learned potential took the relaxation's first steps, and DFT finished it. No distortion of lower symmetry was looked for, except any that an order of spins or orbitals brings, so the crystal may be unstable against one.", "The values with spin–orbit coupling rest on a further run, with no atom moved and the spins started along c. All the others leave it out. In our tests on six compounds, our DFT code and VASP differed by 0.01 eV per atom on average in the coupling's effect on the formation energy.", "The hull is built from a list of measured and predicted phases of these elements, in the same method. Most of those were relaxed by a learned potential and then loosely by DFT, which in a few left the potential's cell as it was.", "In our tests the cohesive energies of 22 transition metals missed by 0.4 eV per atom on average, and a compound carries its elements' errors in proportion.", "The states at the Fermi level are averaged over about 0.1 eV.", "A label such as Ni1 counts that element's sites, in the structure's order.", "The formation energy is relative to ferromagnetic fcc Ni, fcc Pt and α-Ga.", "Our list of phases has no other structure of this formula, so none was compared.", "r²SCAN can give a metal moments that are too large, or that the real one lacks, and can choose the wrong order."], "caution": "Some of these results are doubtful; see the notes after them.", "structure": {"cell": {"a": 8.116, "b": 3.872, "c": 7.933, "beta": 103.79}, "sites": [["Ni", "2a", 0, 0, 0], ["Ni", "4i", 0.339, 0, 0.4579], ["Pt", "4i", 0.0091, 0, 0.3323], ["Pt", "4i", 0.3367, 0, 0.11], ["Ga", "4i", 0.3248, 0, 0.7693]], "relaxed_in": "r²SCAN", "before_relaxation": {"source": "a calculated one from the Alexandria database", "space_group": "C2/m", "cell": {"a": 8.226, "b": 3.9, "c": 8.002, "beta": 104.2}, "sites": [["Ni", "2a", 0, 0, 0], ["Ni", "4i", 0.3405, 0, 0.4573], ["Pt", "4i", 0.0111, 0, 0.3338], ["Pt", "4i", 0.3338, 0, 0.1129], ["Ga", "4i", 0.3263, 0, 0.7719]]}}, "values": {"formation_energy_eV_per_atom": -0.366, "energy_above_hull_meV_per_atom": 52, "cohesive_energy_eV_per_atom": 5.07, "band_gap_eV": 0.0, "states_at_fermi_level_per_eV_per_atom": 0.72, "unenhanced_sommerfeld_coefficient_mJ_per_K2_per_mol_of_atoms": 1.69, "density_g_per_cm3": 15.03, "volume_Å3_per_atom": 13.45, "magnetic_order": "ferromagnetic", "kind_of_order_is_decided_in_this_method": false, "net_moment_μB_per_formula_unit": 2.19, "formation_energy_with_spin_orbit_eV_per_atom": -0.35, "band_gap_with_spin_orbit_eV": 0.0, "states_at_fermi_level_with_spin_orbit_per_eV_per_atom": 0.76, "dimensions_of_bonding": 3, "is_polar": false, "nearest_neighbours_Å": {"Ni–Ga": 2.5, "Pt–Ga": 2.59, "Ni–Pt": 2.61}, "neighbours": {"Ni1": "8 Pt (4 at 2.61, 2 at 2.62 and 2 at 2.66 Å) and 4 Ga at 2.81 Å [cuboctahedron]", "Ni2": "3 Ga (1 at 2.50 and 2 at 2.76 Å), 3 Ni (1 at 2.54 and 2 at 2.60 Å) and 6 Pt at 2.62 to 2.76 Å [cuboctahedron]", "Pt1": "3 Ga (2 at 2.59 and 1 at 2.64 Å), 6 Ni (2 at 2.62, 2 at 2.66 and 2 at 2.70 Å) and 3 Pt (1 at 2.70 and 2 at 2.76 Å) [cuboctahedron]", "Pt2": "4 Ni (2 at 2.61, 1 at 2.66 and 1 at 2.76 Å), 4 Ga (2 at 2.64, 1 at 2.68 and 1 at 2.69 Å) and 4 Pt at 2.76 Å [cuboctahedron]", "Ga": "5 Ni (1 at 2.50, 2 at 2.76 and 2 at 2.81 Å) and 7 Pt at 2.59 to 2.69 Å [cuboctahedron]"}, "shortest_distances_of_other_pairs_Å": {"Ga–Ga": 3.87}, "lowest_mixture_of_other_formulas": [{"formula": "Pt2NiGa", "space_group": "P4/mmm", "share_of_atoms": 0.778, "formation_energy_eV_per_atom": -0.468, "structure_is_from": "OQMD"}, {"formula": "Ni3Pt", "space_group": "Pm-3m", "share_of_atoms": 0.111, "formation_energy_eV_per_atom": -0.09, "structure_is_from": "the Materials Project"}, {"formula": "Ni2PtGa", "space_group": "P4/mmm", "share_of_atoms": 0.111, "formation_energy_eV_per_atom": -0.391, "structure_is_from": "the Materials Project"}], "energy_above_that_mixture_meV_per_atom": 52}, "notes_on_the_results": {"notes": ["The magnetic order is undecided, since the lowest states are too close to rank with confidence."]}, "run_times": {"relaxation_and_ground_state": ["The learned potential PET-OMat, first guess at the structure, which DFT may not use (9 atoms): 13 s on 4 vCPUs (AMD EPYC).", "Our DFT code, r²SCAN single point, 2 runs (9 atoms): 16 s (384 k-points, light settings) and 17 s (72 k-points, spin-polarised) on 4 vCPUs (AMD EPYC).", "Our DFT code, r²SCAN single point, 16 runs (spin-polarised): from 10 s (9 atoms, 384 k-points, light settings) to 2.0 min (36 atoms, 192 k-points) on 16 vCPUs (AMD EPYC), summing to 10 min.", "Our DFT code, r²SCAN relaxation, 4 runs (spin-polarised): from 16 s (9 atoms, 300 k-points, 5 steps) to 1.8 min (36 atoms, 90 k-points, 6 steps) on 16 vCPUs (AMD EPYC), summing to 4.2 min.", "Our DFT code, r²SCAN single point (18 atoms, 192 k-points, spin-polarised, light settings): 1.8 min on 32 vCPUs (AMD EPYC).", "Our DFT code, r²SCAN single point with band energies (9 atoms, 768 k-points, bands at 533 k-points, spin-polarised): 55 s on 16 vCPUs (AMD EPYC).", "Our DFT code, r²SCAN single point with density of states (9 atoms, 192 k-points, 1,536-point k-mesh for the density of states, spin-polarised): 21 s on 16 vCPUs (AMD EPYC).", "Our DFT code, r²SCAN+SOC single point with density of states (9 atoms, 192 k-points, 1,536-point k-mesh for the density of states): 75 s on 16 vCPUs (AMD EPYC).", "Together these used 5.6 vCPU-hours."]}}